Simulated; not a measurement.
{"fragment": "Mo(CH2CHCHCH2)", "formula": "MoC4H6", "covered_by": "O*, 9 in the cell, or 8.0 a nm²", "face": "Mo(110)", "about": "Part of a network of reactions for the thermal atomic layer deposition of Mo on itself. The slab was cut from the crystal at rev-vdW-DF2's lattice (a = 3.149 Å), and is 6.7 Å thick, with its lowest 50% of atoms held. In rev-vdW-DF2's tests of this slab with Cl, CO and an adatom, a finer k-mesh than the energies' moved an energy of adsorption by up to 0.03 eV (1.5%), a wider cell (where the site was the same) by 0.02 eV (0.8%), and more held layers by 0.02 eV (0.9%), where the percentages are of those energies' mean size. ", "method": "Plane-wave PAW DFT in our DFT code. rev-vdW-DF2 made the structures and vibrations, from starts that learned potentials proposed, and r²SCAN+rVV10, optB88-vdW and RPBE are single points on those structures. optB88-vdW is close kin to rev-vdW-DF2, so their agreement shows little. RPBE has no dispersion, so it binds large fragments too weakly, to the slab and to each other. A star marks what is adsorbed. Energies are electronic, with no zero-point energy unless they say so. PET-MAD ran with D3 dispersion. The slab is Mo64, with its lowest 32 atoms held, in a cell of 1.12 nm² by 25 Å, with a dipole correction. Its k-mesh is 2×2 shifted for structures and 3×3 for energies, which are extrapolated from a Gaussian smearing of 0.2 eV. Each energy had a search for lower electronic states. rev-vdW-DF2's also tested for a magnet, and the other methods have spin only where it found one. In a bond or a structure the slab's atoms are marked (s) and the layer's (l), and z is from the slab's highest atom under the layer alone. Atoms count as bonded within 1.22 times the sum of their covalent radii plus 0.1 Å, and hollows of different stacking aren't told apart. Wavenumbers are with the slab held still, so by the reduced mass the stretch of a bond to one of its atoms is too low, by up to about half where that atom is much the lighter. The layer is held still too, so the stretch of a heavy atom's bond to one of its light atoms can be several times too low. The layer's copies are spectators, and whatever the equation names is added to them. Every structure has that same count, which stay whole on the slab but are arranged anew, and its energy is taken against the layer alone, as its own search arranged it, which needn't be the lowest way. What is added can squeeze the spectators into the rest of a small cell, which can cost more than on a wide face at this coverage. Only a metal atom that is added, bare or in a complex, may bond to spectators, and not if one of its ligands is their like. Any other bond to one counts as another species, and so as another step. Whether such a layer would form, or last at a process's temperature, isn't tested here.", "the_layer_alone_in_rev-vdW-DF2": {"copies_by_their_bonds": {"O to 3 Mo": 9}}, "known_errors": ["Against 9 binding energies of H, O and small molecules on Ru, Rh and Ir, derived from measurements, the mean absolute error was 0.33 eV (29% of the mean size) in rev-vdW-DF2, 0.49 (43%) in r²SCAN+rVV10, 0.33 (29%) in optB88-vdW and 0.29 (25%) in RPBE. In rev-vdW-DF2, all of them were too strong. RPBE's error is mostly that of NH₃ and two alkanes, which it binds too weakly or not at all. In rev-vdW-DF2, 7 differences between them of over 0.2 eV (0.61 on average) were 25% off, and 100% had the right sign. So rev-vdW-DF2 missed our pass mark (0.2 eV and 25%, with differences under 50% off and 85% right in sign). Trends between faces are barely tested. No measured case had a halogen, a precursor or a large ligand, or was on Mo or a compound.", "In all 26 whole reactions that were checked against tabulated enthalpies (of metal halides, carbonyls and RuO₄), all four methods put the way from the gaseous precursor to the film too far uphill, by a mean 1.6 to 1.9 eV a molecule (47% to 57% of the mean size). Their spread doesn't show this error, and how it's shared among the steps is unknown.", "That check is of clean faces. Among spectators only two values were checked, water's binding among O on Ru and CO's barrier to burning among O on Rh (with 0.44 of a layer, against the measured 0.5), and the mean absolute error was 0.18 eV (20% of the mean size) in rev-vdW-DF2, 0.33 (37%) in r²SCAN+rVV10, 0.18 (21%) in optB88-vdW and 0.27 (30%) in RPBE. These are too few for a pass.", "A lower arrangement may exist. A fragment that is no step's reactant has seldom had such a start.", "Of 161 random states and tops on covered faces, a search twice as long from another seed found one lower by over 0.1 eV for 29 (18%), by 1.12 eV at most, and only a higher one for 25. It found one for 1 of the 2 that had none.", "In 14 random cases with no spin in the narrower cells, VASP's r²SCAN+rVV10 gave the saddles' heights over their two ends within 0.008 eV of this program's on average (1.0% of their mean size), and 0.04 eV at worst."], "search": "The learned potential PET-MAD relaxed 72 starts, and then 32 changes to the lowest. Some were set aside, as it bonded to a spectator (1 start); it broke up (1 start). Another learned potential relaxed the lowest again. DFT relaxed 5 of the proposed structures.", "reaction": "Mo(solid) + 4 CH4(g) → Mo(CH2CHCHCH2)* + 5 H2(g)", "its_energy_eV": {"covered": {"rev-vdW-DF2": 4.48, "r²SCAN+rVV10": 4.89, "optB88-vdW": 4.35, "RPBE": 5.76, "range": "1.41 eV, 29% of their mean size (0.54 eV without RPBE)", "signs": "agree"}, "clean": {"rev-vdW-DF2": 2.94, "r²SCAN+rVV10": 3.22, "optB88-vdW": 3.02, "RPBE": 4.57}}, "rise_from_the_clean_face_eV": {"rev-vdW-DF2": 1.54, "r²SCAN+rVV10": 1.68, "optB88-vdW": 1.34, "RPBE": 1.2, "range": "0.48 eV, 33% of their mean size (0.34 eV without RPBE)", "signs": "agree"}, "in_rev-vdW-DF2": {"bonded": "Mo to 4 Mo; Mo to a spectator's O", "bonded_on_the_clean_face": "Mo to 4 Mo; C to 1 Mo (×2); C to 3 Mo (×2); H to 1 Mo (×2)", "bonds_to_the_slab_Å": {"Mo1–Mo(s)": [2.49, 2.6, 2.86, 2.9]}, "own_bonds_Å": {"Mo1–C2": 2.32, "Mo1–C5": 2.29, "C2–C5": 1.42, "Mo1–C7": 2.28, "C5–C7": 1.42, "Mo1–C9": 2.32, "C7–C9": 1.42}, "bader_charge_e": 0.44, "bader_charges_e": {"Mo1": 0.8, "C2": -0.23, "C5": -0.12, "C7": -0.12, "C9": -0.19}, "work_function_eV": {"the_layer_alone": 5.43, "with_it": 4.74}, "wavenumbers_cm-1": "61 68 74 124 159 183 249 321 345 367 467 581 671 726 832 847 901 924 931 1037 1056 1176 1226 1367 1429 1456 1466 3019 3029 3040 3070 3112 3127", "to_the_nearest_spectators_Å": ["Mo1–O(l) 2.14", "H4–O(l) 2.56", "Mo1–O(l) 3.38"], "structure_Å": "Mo1 0.00 0.00 1.78; C2 0.63 -1.76 3.16; H3 -0.15 -2.49 2.91; H4 1.64 -2.14 3.18; C5 0.31 -0.63 3.95; H6 1.12 -0.11 4.48; C7 -0.93 0.06 3.86; H8 -1.02 1.04 4.33; C9 -1.95 -0.40 2.97; H10 -2.82 0.25 2.84; H11 -2.14 -1.47 2.86; Mo(s) -1.77 1.13 -0.16; Mo(s) -0.94 -1.41 -0.04; Mo(s) 1.03 1.26 -0.25; Mo(s) 1.67 -1.36 -0.17; O(l) -0.32 2.02 1.15; O(l) 3.02 -2.28 1.02; O(l) 2.42 2.23 0.98"}, "notes": ["Mo(CH2CHCHCH2)* is bound differently on the clean face (Mo to 4 Mo; C to 1 Mo (×2); C to 3 Mo (×2); H to 1 Mo (×2)), so the two faces' values are of unlike states."], "run_times": ["a search for a fragment's layers with the learned potential PET-MAD (89 atoms): 1,288 s on 16 vCPUs (AMD EPYC).", "anneals by molecular dynamics, and relaxations with a learned potential, and not DFT (73 atoms): 126 s on one shared H100.", "relaxations with a learned potential, and not DFT, 2 runs (73 to 84 atoms): 1 to 2 s each on one shared H100.", "rev-vdW-DF2 relaxation of a slab in our DFT code, 9 runs (73 to 84 atoms): 36 to 982 s each on 16 vCPUs (AMD EPYC, Intel Xeon).", "rev-vdW-DF2 single point on a slab in our DFT code, with a search for lower electronic states, 5 runs (73 to 84 atoms): 22 to 327 s each on 16 vCPUs (AMD EPYC).", "a search for a fragment's poses with the learned potential PET-MAD (75 atoms): 614 s on 16 vCPUs (AMD EPYC).", "a search for a fragment's poses among spectators with the learned potential PET-MAD (84 atoms): 431 s on 16 vCPUs (Intel Xeon).", "r²SCAN+rVV10 single point on a slab in our DFT code, with a search for lower electronic states, 2 runs (73 to 84 atoms): 98 to 264 s each on 16 vCPUs (AMD EPYC, Intel Xeon).", "optB88-vdW single point on a slab in our DFT code, with a search for lower electronic states, 2 runs (73 to 84 atoms): 59 to 220 s each on 16 vCPUs (AMD EPYC, Intel Xeon).", "RPBE single point on a slab in our DFT code, with a search for lower electronic states, 2 runs (73 to 84 atoms): 39 to 84 s each on 16 vCPUs (AMD EPYC).", "rev-vdW-DF2 force constants of an adsorbate by finite differences in our DFT code, 2 runs (84 atoms): 794 to 863 s each on 16 vCPUs (Intel Xeon)."]}